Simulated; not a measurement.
{"formula": "Mg14CrAl", "space_group": "Amm2", "property": "orbital make-up of the electronic states", "method": {"name": "r²SCAN, with Löwdin's projections of the states", "program": "our DFT code", "known_error": "In our tests on 61 crystals, our DFT code and VASP agreed within 0.05 eV on a centre and 1 point on a share nine times in ten, but another choice of orbitals often changes a share by 10 to 60% of itself, and typically moves a centre by 0.1 eV, or by 0.3 for an early metal's d and 0.7 for a metal's p."}, "notes": ["Our DFT code projects the states on free atoms' orbitals, made orthogonal by Löwdin's method, and our own script averages over energy, so counts and shares are approximate.", "A shell's centre is the mean energy of the middle 80% of its filled states, over all its element's atoms, and its marks are the means around their 10% and 90% points. Its count includes its share of the bonds, so a formally empty shell has one too.", "Energies are from the Fermi level, and states are counted down to −17 eV. A shell may have gaps between its marks, so its centre is a mean and needn't be a level. Weight in a distant band can pull a mark far out, and the centre too.", "Densities of states are of both spins, and are converged to about 5%, except beside narrow peaks and in dips. Those at the Fermi level are averaged over about 0.1 eV, so beside a steep edge they take in its tail.", "The remaining notes are on the crystal's structure and ground state.", "r²SCAN puts the magnetic metals Cr, Fe and Co too low in energy beside many of their compounds, so one that has been made can seem unstable, most of all where that element is among its competing phases.", "A non-collinear magnetic order, of which none was calculated, may be lower.", "r²SCAN can give a metal moments that are too large, or that the real one lacks, and can choose the wrong order."], "caution": "Some of these results are doubtful; see the notes after them.", "values": {"filled_shells": {"Cr 3d": {"electrons_per_atom": 5.1, "centre_eV": -2.02, "lower_mark_eV": -3.0, "upper_mark_eV": -1.1}, "Al 3p": {"electrons_per_atom": 3.5, "centre_eV": -2.66, "lower_mark_eV": -5.1, "upper_mark_eV": -0.7}}, "states_at_the_fermi_level_per_eV_per_atom": 0.38, "mean_states_per_eV_per_atom_in_ranges_from_the_fermi_level": {"−1.5 to 0 eV": 0.39, "−0.3 to 0 eV": 0.34, "0 to 0.3 eV": 0.37, "0 to 1.5 eV": 0.44}, "shares_at_the_fermi_level_percent": {"Cr 3d": 7, "Al 3p": 7, "the rest": 87}, "states_at_the_fermi_level_per_eV_per_atom_of_its_element": {"Cr 3d": 0.41, "Al 3p": 0.4}}, "structure": {"cell": {"a": 10.163, "b": 6.212, "c": 10.898}, "sites": [["Mg", "2a", 0, 0, 0.0002], ["Mg", "2a", 0, 0, 0.5], ["Mg", "4c", 0.2522, 0, 0.1651], ["Mg", "4c", 0.2523, 0, 0.6644], ["Mg", "4d", 0, 0.2502, 0.7516], ["Mg", "4e", 0.5, 0.249, 0.748], ["Mg", "8f", 0.259, 0.249, 0.4176], ["Cr", "2b", 0.5, 0, 0.5013], ["Al", "2b", 0.5, 0, 0.0018]], "relaxed_in": "r²SCAN", "starting_structure": "a calculated one from the Alexandria database"}, "ground_state": {"method": "r²SCAN", "program": "our DFT code", "energy_above_hull_meV_per_atom": 67, "magnetic_order": "antiferromagnetic"}, "notes_on_the_results": {"notes": ["Within 1.5 eV of the Fermi level the density of states, per eV and atom and averaged over about 0.1 eV, is highest (0.49) at +0.90 eV. Within 1.5 eV of the Fermi level it is lowest (0.33) at −0.15 eV.", "The rest of the states lies in shells that aren't named, such as most elements' outer s, or in no orbital, as between the atoms. At the Fermi level it is so large that the named shells are a poor description. Most metals' empty p shells aren't projected on, so their neighbours' counts and shares take in part of that weight.", "The remaining notes are on the crystal's structure and ground state.", "In its magnetic order, a distortion strains the crystal by up to 0.2%, which is averaged out in the structure that is given."]}, "run_times": {"this_property": ["Our DFT code, r²SCAN single point with density of states (32 atoms, 96 k-points, 462-point k-mesh for the density of states, spin-polarised): 8.6 min on 16 vCPUs (Intel Xeon)."]}}